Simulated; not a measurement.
{"material": "amorphous Ge₃₅Sb₈Se₅₇", "family": "infrared chalcogenide glasses", "design": {"base": "Se", "second": "Ge", "second_percent": 35, "third": "Sb", "third_percent": 8, "fourth": null, "fourth_percent": 0}, "nominal_atomic_percent": {"Ge": 35.0, "Sb": 8.0, "Se": 57.0}, "method": "One cell of this glass, which learned potentials quenched from the melt and DFT then relaxed. One cell's values scatter about the glass's. The melts were cooled under a load, which was chosen to bring six trial glasses near their measured densities. So fast a quench leaves more disorder than a real glass has, and the composition may really crystallise or unmix. VASP then calculated the cells in r²SCAN+rVV10 at one k-point, without spin. A cell counts as relaxed if no force is over 0.15 eV/Å. A learned potential proposes how the ions follow a strain or a field, and directions in which it slides are pinned. That can leave one cell's modulus a fifth too high. The moduli are Voigt's averages, an upper bound. Neighbours are counted within 0.4 Å of the sum of their covalent radii but not across four-membered rings, and their means are over the atoms. The mean bond length averages each kind of bond's median. The formation energy is from the elements' crystals and molecules, whose runs had their own cutoff and k-meshes, with no correction. The electrons' responses are plain r²SCAN's. The spectrum is of independent electrons on a finer mesh, with the empty bands raised by HSE06's shift. Tauc's line is fitted where α is 100,000 to 400,000 per cm. The index is at 1550 nm, from that spectrum alone. The index leaves out the defects' absorption, below the Tauc gap or under 0.25 eV in r²SCAN. A nearly gapless cell's index can be a fifth from the others'.", "check_against_measurements": {"summary": "Against measurements on chalcogenide films and glasses, this method's mean error, and its root-mean-square error in a change, were: density 3% low and 4% (32 cases, and 1 with no value); Young's modulus 14% low and 20% (32 cases); index 7% high and 11% (18 cases); dielectric constant κ 4% high and 24% (8 cases, and 2 with no value); Tauc gap 22% low and 29% (27 cases). Over amorphous materials of all sorts, they were 1% high and 2% for 50 bond lengths, and 1% high and 13% for 53 coordination numbers. Between like materials the Tauc gap did no better than predicting no change. There were too few cases to judge dielectric constant κ. No formation energy or thermal conductivity was compared.", "properties": {"density": {"bar": "met", "least_change_taken_as_resolved": "10%"}, "Young's modulus": {"bar": "missed, with an error in a change of 20%, against a bar of 13% and 44% for predicting no change", "least_change_taken_as_resolved": "22%"}, "refractive index": {"bar": "missed, with an error in a change of 11%, against a bar of 3.5% and 22% for predicting no change", "least_change_taken_as_resolved": "13%"}, "mean bond length": {"bar": "missed, with an error in a change of 2.7% among films, against a bar of 2% and 22% for predicting no change", "least_change_taken_as_resolved": "4%"}, "mean coordination number": {"bar": "missed, with an error in a change of 13% (15% among films), against a bar of 10% and 69% for predicting no change", "least_change_taken_as_resolved": "17%"}}, "failed": {"Tauc gap, between like materials": "an error in a change of 29%, against a bar of 9% and 24% for predicting no change"}}, "atoms_in_the_cell": {"Ge": 35, "Sb": 8, "Se": 57}, "density_g_per_cm3": 4.772, "youngs_modulus_gpa": 22.541, "mean_coordination": 2.78, "mean_bond_length_angstrom": 2.502, "formation_energy_ev_per_atom": -0.167, "static_dielectric_constant": 18.77, "refractive_index": 3.121, "tauc_gap_ev": 1.237, "bulk_modulus_gpa": 18.055, "shear_modulus_gpa": 8.724, "electronic_dielectric_constant": 9.107, "hse06_gap_between_levels_at_gamma_ev": 1.287, "failures": [], "structure_from_the_learned_potential": {"cubic_cell_side_angstrom": 13.991, "positions_angstrom": {"Ge": [[5.647, 7.884, 11.256], [10.032, 3.315, 6.217], [1.496, 2.716, 13.796], [12.1, 11.859, 6.608], [0.043, 5.568, 13.802], [2.487, 7.133, 5.514], [12.63, 6.952, 9.233], [7.99, 5.836, 2.271], [6.738, 7.918, 5.45], [10.206, 4.137, 0.296], [10.43, 13.471, 2.708], [7.055, 8.569, 8.262], [5.679, 5.521, 8.751], [8.153, 11.944, 6.457], [6.075, 11.968, 9.611], [8.696, 2.591, 11.725], [4.961, 8.643, 2.917], [11.922, 12.373, 12.894], [6.149, 5.537, 12.178], [13.98, 8.918, 12.375], [3.867, 1.522, 3.531], [2.902, 4.853, 6.422], [2.694, 4.717, 2.66], [12.342, 1.733, 3.996], [9.929, 5.473, 3.754], [3.292, 13.435, 0.68], [6.909, 0.576, 4.615], [9.277, 9.107, 3.116], [13.61, 4.019, 7.805], [4.899, 1.488, 11.286], [12.933, 7.428, 6.776], [11.412, 7.781, 0.937], [3.476, 10.727, 11.958], [7.774, 1.031, 8.464], [11.045, 8.61, 5.338]], "Sb": [[0.939, 12.334, 1.602], [13.573, 1.526, 10.738], [0.693, 11.906, 9.552], [10.528, 10.079, 9.736], [3.369, 12.159, 4.352], [1.623, 0.983, 7.319], [8.276, 11.873, 0.418], [7.062, 3.55, 1.162]], "Se": [[5.948, 11.239, 7.291], [0.635, 7.521, 10.602], [0.61, 7.8, 0.442], [4.599, 0.511, 5.688], [0.316, 3.938, 1.621], [12.375, 13.207, 10.382], [8.676, 7.729, 0.931], [13.258, 5.205, 5.824], [10.739, 13.987, 4.975], [12.262, 4.611, 9.626], [4.218, 8.707, 12.975], [10.684, 2.165, 12.917], [1.907, 4.248, 8.506], [5.462, 0.698, 8.993], [10.086, 3.063, 3.66], [11.756, 5.869, 13.145], [7.882, 6.159, 8.931], [2.157, 3.368, 4.716], [12.488, 10.47, 4.665], [7.341, 9.448, 10.706], [5.107, 5.139, 0.257], [6.011, 6.376, 3.576], [11.929, 6.554, 3.074], [3.657, 10.832, 9.642], [9.422, 9.757, 7.224], [5.211, 4.467, 6.702], [7.686, 2.227, 6.402], [3.621, 1.889, 0.433], [12.855, 10.083, 8.53], [6.118, 2.885, 3.535], [8.965, 13.019, 8.584], [4.589, 12.687, 12.748], [4.939, 13.064, 2.4], [4.414, 7.52, 9.19], [8.542, 4.984, 12.292], [7.005, 1.198, 12.523], [9.534, 12.459, 12.255], [5.004, 4.119, 10.635], [1.866, 6.951, 3.257], [12.23, 0.609, 1.757], [10.52, 7.527, 10.103], [2.234, 10.38, 2.568], [1.185, 11.008, 12.65], [0.306, 0.806, 13.15], [4.298, 8.773, 5.421], [7.069, 9.962, 3.859], [8.377, 0.146, 1.725], [1.384, 13.79, 3.767], [1.931, 0.555, 9.914], [0.835, 12.463, 6.949], [11.79, 9.857, 12.409], [10.391, 11.12, 1.87], [1.114, 8.472, 6.854], [13.1, 1.71, 7.508], [9.079, 2.742, 9.427], [9.326, 5.746, 6.006], [1.466, 4.507, 12.206]]}}, "structure_relaxed_by_dft": {"cubic_cell_side_angstrom": 14.078, "positions_angstrom": {"Ge": [[5.557, 7.811, 11.441], [10.105, 3.237, 6.356], [1.533, 2.773, 13.837], [11.854, 11.658, 6.454], [0.071, 5.668, 13.89], [2.558, 7.135, 5.558], [12.665, 7.037, 9.195], [8.061, 5.873, 2.428], [6.902, 8.376, 5.514], [10.961, 3.605, 0.439], [10.49, 13.62, 2.664], [6.976, 8.359, 8.544], [5.45, 5.432, 8.942], [8.077, 12.238, 6.484], [6.035, 11.9, 9.713], [8.941, 2.448, 11.994], [4.857, 8.373, 2.932], [11.909, 12.52, 12.898], [6.341, 5.443, 12.212], [14.001, 9.007, 12.438], [3.949, 1.597, 3.581], [2.849, 4.859, 6.509], [2.875, 4.569, 2.684], [12.36, 1.673, 4.193], [9.983, 5.444, 3.914], [3.33, 13.658, 0.596], [6.98, 0.776, 4.58], [9.218, 9.362, 3.128], [13.652, 4.06, 7.828], [4.937, 1.611, 11.301], [13.0, 7.442, 6.714], [11.382, 7.725, 0.922], [3.409, 10.795, 12.054], [7.805, 1.126, 8.618], [11.087, 8.527, 5.141]], "Sb": [[1.073, 12.405, 1.627], [13.657, 1.56, 10.836], [0.659, 12.012, 9.564], [10.59, 10.215, 9.629], [3.678, 12.203, 4.189], [1.726, 0.982, 7.486], [8.271, 12.167, 0.307], [6.964, 3.702, 1.196]], "Se": [[6.002, 11.254, 7.352], [0.53, 7.566, 10.667], [0.608, 7.909, 0.423], [4.67, 0.404, 5.653], [0.407, 4.008, 1.598], [12.436, 13.342, 10.414], [8.734, 7.769, 1.048], [13.362, 5.185, 5.794], [10.64, 14.006, 4.977], [12.21, 4.697, 9.568], [4.077, 8.775, 13.062], [11.082, 1.79, 12.781], [1.809, 4.379, 8.613], [5.512, 0.766, 9.048], [10.117, 3.032, 3.783], [11.856, 5.726, 13.282], [7.684, 5.995, 9.265], [2.175, 3.348, 4.81], [12.501, 10.375, 4.442], [7.209, 9.477, 10.831], [5.157, 5.403, 0.368], [6.246, 6.446, 3.91], [11.931, 6.632, 3.144], [3.616, 10.899, 9.72], [9.661, 10.208, 6.99], [5.139, 4.411, 6.844], [7.717, 2.317, 6.54], [3.696, 2.016, 0.325], [12.923, 10.148, 8.445], [6.039, 3.071, 3.72], [9.029, 13.223, 8.589], [4.535, 12.786, 12.77], [5.083, 13.412, 2.259], [4.456, 7.644, 9.15], [8.918, 4.548, 13.177], [7.058, 1.191, 12.616], [9.532, 12.45, 12.183], [4.577, 4.225, 10.819], [2.219, 6.903, 3.214], [12.432, 0.607, 1.921], [10.483, 7.657, 9.912], [2.618, 10.506, 2.229], [1.122, 11.091, 12.701], [0.369, 0.823, 13.255], [4.348, 8.826, 5.449], [6.944, 10.172, 3.621], [8.605, 0.402, 1.521], [1.556, 13.705, 3.847], [1.946, 0.508, 10.082], [0.89, 12.625, 7.041], [11.821, 9.962, 12.419], [10.372, 11.319, 1.747], [1.079, 8.593, 6.629], [13.27, 1.71, 7.629], [9.023, 2.861, 9.684], [9.449, 5.685, 6.186], [1.453, 4.579, 12.274]]}}, "run_times": ["melt and quench on a learned NEP in LAMMPS, and an anneal on PET-MAD-S 1.6, 6 runs (100 atoms): 913 to 946 s each on 4 vCPUs (AMD EPYC).", "r²SCAN+rVV10 relaxation in VASP, 6 runs (100 atoms): 830 to 3,851 s each on 16 vCPUs (AMD EPYC, Intel Xeon).", "r²SCAN response to a field in VASP, 4 runs (100 atoms): 1,097 to 2,882 s each on 16 vCPUs (AMD EPYC, Intel Xeon).", "r²SCAN+rVV10 force constants in VASP, 4 runs (100 atoms): 608 to 805 s each on 16 vCPUs (AMD EPYC).", "r²SCAN+rVV10 elastic constants in VASP, 6 runs (100 atoms): 646 to 1,319 s each on 16 vCPUs (AMD EPYC, Intel Xeon).", "HSE06 levels in VASP, 4 runs (100 atoms): 105 to 230 s each on 16 vCPUs (AMD EPYC).", "r²SCAN optical spectrum in VASP, 4 runs (100 atoms): 320 to 578 s each on 16 vCPUs (AMD EPYC, Intel Xeon)."]}